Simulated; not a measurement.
{"title": "Selective deposition: AlCl₃ [aluminium trichloride] on a layer of the inhibitor SiMe₃(NMe₂) [(dimethylamino)trimethylsilane] on bare Mo(110)", "layer": {"each_molecule_binds_by": "SiMe₃(NMe₂) → SiC₅H₁₄N* + ½ H₂", "molecules_in_the_full_cell": 3, "molecules_per_nm2": 2.0, "note": "The layer is taken as given here, whether or not it would form and last at a process's temperature."}, "notation": "A star marks what is bound to the surface, and an inhibitor's group is written as its formula in square brackets.", "series": [{"series": "Selective deposition: AlCl₃ [aluminium trichloride] on a layer of SiMe₃(NMe₂) [(dimethylamino)trimethylsilane] on each surface", "what_changes": "the surface"}, {"series": "Selective deposition: each precursor on a layer of SiMe₃(NMe₂) [(dimethylamino)trimethylsilane] on bare Mo(110)", "what_changes": "the precursor"}, {"series": "Selective deposition: AlCl₃ [aluminium trichloride] on a layer of each inhibitor on bare Mo(110)", "what_changes": "the inhibitor"}], "method": {"slab": "The slab was cut from the bulk crystal, with 4 atomic layers. The lowest 2 are held at the bulk's places. Its pattern was then repeated in a wider cell. Learned potentials proposed the layer's packing. For this record DFT relaxed all but the 44 held atoms of the slab's 151 (Mo₈₈Si₃C₁₅H₄₂N₃), in a periodic cell of 12.96 by 13.34 Å at 117° (1.54 nm²) that is 27.5 Å high. Those atoms and that height are the full layer's.", "dft": "Plane-wave PAW DFT, with a cutoff of 510 eV (around which the plane waves fade out), a 2×2 mesh of k-points shifted from Γ by 0.5 and 0.5 of a step, Gaussian smearing of 0.2 eV and a dipole correction. Each gas is one molecule in a box, at the same cutoff. Structures were converged on r²SCAN+rVV10's own forces, to 0.05 eV/Å, or at worst 0.1, unless a doubt says otherwise, by our optimiser, in which a learned potential only chooses the next point. Each energy is then a single point with a search for lower electronic states, magnetic ones included. The values in optB88-vdW and rev-vdW-DF2 are such single points on r²SCAN+rVV10's structures, and not those methods' own minima or saddles.", "search": "The structures were proposed by the potential PET-MAD (PET-MAD-S 1.6, learned from r²SCAN without spin), with D3(BJ) added. For binding, the whole precursor was dropped on the layer from up to 32 starts, and the lowest were briefly annealed with the layer. A reaction's own start counts as bound too, unless the potential's way in to it has a hump that would hinder it. A lower start behind such a hump is noted, or listed as a reaction if it binds by over 1.8 eV. Each search's energies count from the lowest, in DFT, of a few forms of the layer alone, among them any lower one that it had itself made. These reactions were searched, unless a note says otherwise: the sort that is fastest on the clean face and up to two others, at the roomiest places that the layer leaves, and the likeliest of a few sorts of attack on the inhibitor. For each, the precursor was lowered into the layer from up to 32 starts, held with its bonds half made, and annealed. The lowest structures were climbed to saddles, or scanned along those bonds. Where the top was low, the precursor was also drawn back out by stages, to look for a higher point on its way in. DFT then converged the best path's top and its products, but didn't follow the path between them. A saddle has a negative curvature in DFT along the reacting bonds, and may have soft unstable motions besides. Where none was reached, the top is a structure that springs held, without the springs' energy, which can lie above or below the true saddle. Where the way in has a top too, the values are for the one whose free energy at 500 K is estimated to be higher, and each rate takes whichever is higher by its own method and temperature. A second learned potential also annealed some of the best structures, and its structure is used where DFT found that clearly lower. A lower pose or path, or another reaction altogether, may exist.", "states": "All of these are r²SCAN+rVV10's, unless a key names another method. An atom's number is its place in the cell, and a bonded neighbour is any atom within about 1.3 times the sum of the covalent radii, which at a saddle can be a mere contact. Energies count from the surface before the step, with any arriving gas far away. The dipole is the whole cell's, and is positive where its positive end is on top. The room above a site is the mean distance to the inhibitors' nearest heavy atom from points 1.5, 3 and 4.5 Å above it, each counted up to 6 Å. Positions are those of the precursor and the atoms that hold it, with the vacuum along +z.", "rates": "Rates are by transition-state theory, from each named method's energies on r²SCAN+rVV10's structures, with a value for each temperature. The spread is the range of the methods' logarithms. rev-vdW-DF2 and optB88-vdW are close kin, so their agreement shows little. Gases are ideal, with their translation, rigid rotation, symmetry number and spin. Vibrations from the clean face are r²SCAN+rVV10's harmonic ones for the same sort of state without the inhibitor, so they leave out any entropy that crowding takes. Estimated vibrations come from a rule of ours, which turns a gas's rigid motions into soft vibrations and is fitted to calculated ones, so their prefactors are only typical ones. On 919 calculated states, most of them outside that fit, it misses the free energy's thermal part by 12% on average (about 13-fold in a rate at 280 °C), and by far more with bulky ligands, so it's shifted to match a like calculated state where there is one. Every site is taken to cover 0.2 nm², to match the calculated one, to ignore its neighbours and to trap each molecule that strikes it while it's empty. Desorption follows from that by detailed balance. “At once” marks a constant over kT/h, about 10¹³ s⁻¹, where this theory fails and no spread is given. A reaction's rate is how fast an unreacted site is converted for good, if that were its only reaction. A product can fall back until its by-product leaves, or until a further step uses it up, which is assumed to take a second. Only the time that a site spends unreacted is counted, so a rate can exceed that step's. A reaction with no barrier, whose product lies below the bound molecule, is taken straight from the gas, with no wait as that molecule, so its rate is an upper limit. The rate includes the wait for a molecule, so it can't exceed the collisions, and methods that all reach that limit may still differ on the barrier. Tunnelling, other conformers and a weakly bound molecule's free gliding are left out, so the spread isn't the whole error. These are single steps on an ideal face, and not rates of growth."}, "known_errors": ["This method's transition states missed our check against measurements: r²SCAN+rVV10 put 18 of 19, mostly of small molecules on silicon and metals, lower against the gas than experiments do, and was off by 0.38 eV on average (76% of their mean size, or 3.7 decades in a rate at 250 °C), and rev-vdW-DF2 by 0.30 eV (59%). A second check judged r²SCAN+rVV10's mean errors by pass marks that we fixed beforehand. Its measurements are mostly of small molecules, and its desorptions mostly of weakly bound ones, near 200 K. The 55 free-energy barriers to desorption from metals were 22% off, mostly too high, which passes, but is no better than guessing one value for all (rev-vdW-DF2 was 30% off, mostly too low, and misses). Without Au and Ag r²SCAN+rVV10's error is 32%, which would miss. The 31 on bare oxides and graphite were 18% off, which passes (rev-vdW-DF2 was 29% off, and misses). The 20 prefactors of desorption were 1.5 decades off, mostly too high, which only just passes, but is no better than guessing one value for all. The 16 free-energy barriers to a first reaction on metals were 26% off, mostly too low, which misses (rev-vdW-DF2 was 26% off, mostly too low, and misses). The 14 free-energy barriers to a layer's decomposition on metals were 51% off, mostly too high, which misses, and is no better than guessing one value for all (rev-vdW-DF2 was 50% off, and misses). The worst was four times too high, in a perfect layer that left its fragments no free site, and 3 more layers gave no value. The 10 chances that a precursor reacts at a collision were 4.2 decades off, too high in 8, which misses, and is no better than guessing one value for all (rev-vdW-DF2 was 4.0 decades off, too high in 8, and misses). About half of those references are our estimates from the dose that saturates a face, whereas the calculation is for its best site. The 12 chances that H₂ or CH₄ reacts at a collision with a metal were 1.6 decades off, too high in 12, which passes (rev-vdW-DF2 was 1.0 decades off, too high in 10, and passes). The 43 full layers' densities were 27% off, which misses. On metals the outcome was right for 42 of 43 molecules that react on heating, and 18 of 27 that leave whole, which misses. Another 5 of its slowest cases hadn't ended. No rate was checked for a precursor of Mo, Ru or Hf, on a native oxide, or for any precursor on a layer.", "The layer is one packing in a small periodic cell, on an ideal slab, and a missing molecule repeats in every cell. A real layer has a range of gaps, and boundaries and dirt, and can spread aside to make room. A co-reactant can also change it, as by hydrolysing a silane's remaining ligands. So these numbers don't say whether a real film grows. No barrier in a layer has been checked against a measurement.", "Forty cases on layers were searched again, from another seed and with twice the effort. In r²SCAN+rVV10, 76 bound states moved by 0.06 eV on average (5% of the binding), and three were lower by 0.2 to 0.9 eV. 126 reactions' tops moved by 0.15 eV (13% of their mean distance from the gas's level): 12 were lower by 0.2 to 1.3 eV, and 14 higher by 0.2 to 1.0. So the fastest rate at 250 °C moved over a hundredfold on 17 of 75 faces. Both searches share their potentials and their rules for sites, and can miss the same path.", "Outside the rates, energies are electronic ones, extrapolated to no smearing, with no zero-point, thermal or entropy terms and no spin–orbit coupling. They hold for this slab and coverage, and the slab's size wasn't varied for this case.", "These are calculated steps on ideal slabs, and no forecast of whether or where a film grows, even where the methods agree. A rule that we built on such steps called 22 of 50 published cases of selective deposition rightly (44%), where always saying “no selectivity” gets 25."], "on_the_full_layer": {"the_layer_alone": {"room_above_the_roomiest_site_Å": 2.6, "work_function_eV": 2.84, "dipole_e_Å": 1.72}, "binding": {"doubts": ["Some of these results are doubtful; see the notes after them."], "value": {"quantity": "adsorption energy of the whole precursor, which is negative where it binds", "eV": {"r²SCAN+rVV10": -2.28, "optB88-vdW": -2.01, "rev-vdW-DF2": -1.99}, "agreement": "The slab's 3 methods with dispersion agree on the sign, and span 0.29 eV, or 13% of r²SCAN+rVV10's value."}, "held_by": "bonding of its Al to the face's Mo and bonding of its Cl to the face's Mo", "shortest_distances_Å": {"its Cl to the face's Mo": 2.59, "its Al to the face's Mo": 2.68}, "height_of_its_Al_above_the_undisturbed_layer's_highest_heavy_atom_Å": -2.6, "bader_charge_of_the_bound_molecule_e": -0.79, "notes_on_the_results": {"doubts": ["The search moved inhibitors by up to 2.0 Å across the face, and the energies include that. No barrier to those moves was calculated, so the layer may block more than this shows."]}}, "reactions": [{"sort": "a reaction in which its Al–Cl bond parts", "equation": "AlCl₃ → AlCl* + Cl* + Cl*", "outcome": "DFT converged a saddle, which in the learned potential leads from the whole precursor to the products.", "doubts": ["Some of these results are doubtful; see the notes after them."], "values": [{"quantity": "energy of the saddle, from the layer and the gas apart", "eV": {"r²SCAN+rVV10": -2.25, "optB88-vdW": -1.96, "rev-vdW-DF2": -1.96}, "agreement": "The slab's 3 methods with dispersion agree on the sign, and span 0.29 eV, or 13% of r²SCAN+rVV10's value."}, {"quantity": "barrier, from the bound precursor to the saddle", "eV": {"r²SCAN+rVV10": 0.04, "optB88-vdW": 0.04, "rev-vdW-DF2": 0.03}, "agreement": "The slab's 3 methods with dispersion span 0.01 eV, about a value near zero."}, {"quantity": "reaction energy with all the products on the surface, from the layer and the gas apart", "eV": {"r²SCAN+rVV10": -2.84, "optB88-vdW": -2.42, "rev-vdW-DF2": -2.5}, "agreement": "The slab's 3 methods with dispersion agree on the sign, and span 0.42 eV, or 15% of r²SCAN+rVV10's value."}], "states": [{"state": "the reaction's top", "energy_eV": -2.25, "lengths_Å": {"Al152–Cl153": 2.57, "Al152–Mo77": 2.93, "Cl153–Mo74": 3.23, "Al152–Cl154": 2.34}, "height_of_its_Al_above_the_undisturbed_layer's_highest_heavy_atom_Å": -2.7, "bonded_neighbours_Å": {"Mo74": "C111 2.53, 10 Mo at 2.61 to 3.10", "Mo77": "Cl154 2.61, 10 Mo at 2.70 to 3.23, Al152 2.93", "Al152": "Cl155 2.17, Cl154 2.34, Cl153 2.57, Mo82 2.67, Mo78 2.69, Mo77 2.93, Mo83 3.11", "Cl153": "Mo78 2.55, Al152 2.57"}, "bader_charges_e": {"Mo74": 0.15, "Mo77": 0.16, "Al152": 1.59, "Cl153": -0.74}, "work_function_eV": 3.23, "dipole_e_Å": 1.38}, {"state": "the products on the surface", "energy_eV": -2.84, "lengths_Å": {"Al152–Cl153": 3.41, "Al152–Mo77": 3.04, "Cl153–Mo74": 2.58, "Al152–Cl154": 3.48}, "height_of_its_Al_above_the_undisturbed_layer's_highest_heavy_atom_Å": -2.8, "bonded_neighbours_Å": {"Mo74": "Cl153 2.58, C111 2.65, 10 Mo at 2.67 to 3.17", "Mo77": "Cl154 2.48, 10 Mo at 2.68 to 3.21, Al152 3.04", "Al152": "Cl155 2.15, Mo82 2.53, Mo78 2.64, Mo83 2.76, Mo77 3.04", "Cl153": "Mo73 2.52, Mo78 2.56, Mo74 2.58"}, "bader_charges_e": {"Mo74": 0.23, "Mo77": 0.2, "Al152": 1.23, "Cl153": -0.67}, "work_function_eV": 3.15, "dipole_e_Å": 1.44}], "notes_on_the_results": {"doubts": ["Its own way in had a hump, which isn't counted, since in the learned potential another pose gets to the face more easily. No path between the two was searched.", "The search moved inhibitors by up to 2.1 Å across the face, and the energies include that. No barrier to those moves was calculated, so the layer may block more than this shows."]}}, {"sort": "scission of its Al–Cl bond", "equation": "AlCl₃ → AlCl₂* + Cl*, where the product has changes beyond this equation (1 more Cl parted from the Al)", "outcome": "DFT converged a saddle, which in the learned potential leads from the whole precursor to the products. That top lies below the bound precursor, so no barrier from there was found.", "doubts": ["Some of these results are doubtful; see the notes after them."], "values": [{"quantity": "energy of the saddle, from the layer and the gas apart", "eV": {"r²SCAN+rVV10": -2.4, "optB88-vdW": -2.16, "rev-vdW-DF2": -2.13}, "agreement": "The slab's 3 methods with dispersion agree on the sign, and span 0.27 eV, or 11% of r²SCAN+rVV10's value."}, {"quantity": "that top less the same reaction's on the clean face, each from its own reactants apart, in its own cell and at its own best site, which needn't be the same one", "eV": {"r²SCAN+rVV10": 0.3, "optB88-vdW": 0.26, "rev-vdW-DF2": 0.29}, "agreement": "The slab's 3 methods with dispersion agree on the sign, and span 0.04 eV, or 13% of r²SCAN+rVV10's value."}, {"quantity": "reaction energy with all the products on the surface, from the layer and the gas apart", "eV": {"r²SCAN+rVV10": -3.12, "optB88-vdW": -2.72, "rev-vdW-DF2": -2.8}, "agreement": "The slab's 3 methods with dispersion agree on the sign, and span 0.40 eV, or 13% of r²SCAN+rVV10's value."}], "states": [{"state": "the reaction's top", "energy_eV": -2.4, "lengths_Å": {"Al152–Cl153": 2.48, "Al152–Mo82": 2.82, "Cl153–Mo77": 2.59}, "height_of_its_Al_above_the_undisturbed_layer's_highest_heavy_atom_Å": -2.6, "bonded_neighbours_Å": {"Mo77": "Cl153 2.59, 10 Mo at 2.65 to 3.22, Al152 2.68", "Mo82": "Cl155 2.62, 10 Mo at 2.67 to 3.22, Al152 2.82", "Al152": "Cl154 2.15, Cl155 2.27, Cl153 2.48, Mo77 2.68, Mo78 2.78, Mo82 2.82", "Cl153": "Al152 2.48, Mo77 2.59"}, "bader_charges_e": {"Mo77": 0.04, "Mo82": 0.1, "Al152": 1.59, "Cl153": -0.77}, "work_function_eV": 3.34, "dipole_e_Å": 1.29}, {"state": "the products on the surface", "energy_eV": -3.12, "lengths_Å": {"Al152–Cl153": 3.56, "Al152–Mo82": 2.59, "Cl153–Mo77": 2.49}, "height_of_its_Al_above_the_undisturbed_layer's_highest_heavy_atom_Å": -2.8, "bonded_neighbours_Å": {"Mo77": "Cl153 2.49, 10 Mo at 2.63 to 3.20, Al152 2.81", "Mo82": "Cl155 2.56, Al152 2.59, 10 Mo at 2.69 to 3.26", "Al152": "Cl154 2.15, Mo78 2.57, Mo82 2.59, Mo77 2.81, Mo83 2.93", "Cl153": "Mo77 2.49, Mo76 2.55, Mo72 2.78"}, "bader_charges_e": {"Mo77": 0.14, "Mo82": -0.14, "Al152": 1.29, "Cl153": -0.67}, "work_function_eV": 3.33, "dipole_e_Å": 1.3}], "positions_Å": {"the reaction's top": "Mo77 -1.10 10.23 12.65; Mo78 -1.45 7.60 12.60; Mo82 -3.88 9.72 12.67; Al152 -2.17 9.10 14.83; Cl153 -0.85 11.18 15.04; Cl154 -1.90 7.99 16.66; Cl155 -4.14 10.14 15.25"}, "notes_on_the_results": {"doubts": ["Its own way in had a hump, which isn't counted, since in the learned potential another pose gets to the face more easily. No path between the two was searched.", "The search moved inhibitors by up to 2.5 Å across the face, and the energies include that. No barrier to those moves was calculated, so the layer may block more than this shows.", "Bonds that the equation doesn't show have changed in the products on the surface (Al152–Cl155 parted), and its energy includes that."]}}, {"sort": "an attack at the N that anchors the inhibitor, with a ligand going to the face's Mo", "equation": "[C₅H₁₄NSi]* + AlCl₃ → Cl* + [C₅H₁₄NSi]AlCl₂*", "outcome": "Its products didn't keep their bonds as DFT relaxed them."}], "rates": {"celsius": [150, 250, 350], "gas_pressure_Pa": 10, "log10_collisions_with_a_site_per_second": [4.3, 4.3, 4.3], "the_whole_molecule": {"vibrations": "estimated", "entropy_of_adsorption_J_per_mol_K_at_250_C_and_1_bar": -169, "desorption": {"log10_prefactor_per_second_at_250_C": 16.9, "arrhenius_activation_energy_eV_at_250_C": {"r²SCAN+rVV10": 2.18, "rev-vdW-DF2": 1.89, "optB88-vdW": 1.91}, "log10_rate_constant_per_second": {"r²SCAN+rVV10": [-9.1, -4.1, -0.7], "rev-vdW-DF2": [-5.7, -1.3, 1.6], "optB88-vdW": [-5.8, -1.5, 1.5], "spread": [3.4, 2.8, 2.3]}}, "log10_share_of_sites_taken_if_it_did_not_react": {"r²SCAN+rVV10": [0.0, 0.0, 0.0], "rev-vdW-DF2": [0.0, 0.0, 0.0], "optB88-vdW": [0.0, 0.0, 0.0], "spread": [0.0, 0.0, 0.0]}}, "reactions": [{"equation": "AlCl₃ → AlCl* + Cl* + Cl*", "vibrations": "from the clean face and estimated", "over_its_transition_state_from_the_bound_molecule": {"log10_prefactor_per_second_at_250_C": 13.1, "log10_rate_constant_per_second": {"r²SCAN+rVV10": [12.1, 12.3, 12.4], "rev-vdW-DF2": [12.1, 12.3, 12.4], "optB88-vdW": [12.0, 12.2, 12.4], "spread": [0.1, 0.1, 0.0]}}, "log10_rate_per_site_per_second_if_it_were_the_only_reaction": {"r²SCAN+rVV10": [4.3, 4.3, 4.1], "rev-vdW-DF2": [4.3, 4.2, 3.9], "optB88-vdW": [4.2, 3.8, 3.3], "spread": [0.1, 0.5, 0.8]}}, {"equation": "AlCl₃ → AlCl₂* + Cl*, where the product has changes beyond this equation (1 more Cl parted from the Al)", "vibrations": "estimated", "over_its_transition_state_from_the_bound_molecule": {"log10_rate_constant_per_second": {"r²SCAN+rVV10": ["at once", "at once", "at once"], "rev-vdW-DF2": ["at once", "at once", "at once"], "optB88-vdW": ["at once", "at once", "at once"]}}, "log10_reverse_rate_constant_per_second": {"r²SCAN+rVV10": [3.9, 5.7, 6.9], "rev-vdW-DF2": [4.6, 6.2, 7.3], "optB88-vdW": [5.9, 7.3, 8.2], "spread": [2.0, 1.6, 1.3]}, "log10_chance_that_a_colliding_molecule_reacts_before_it_leaves": {"r²SCAN+rVV10": [0.0, 0.0, 0.0], "rev-vdW-DF2": [0.0, 0.0, 0.0], "optB88-vdW": [0.0, 0.0, 0.0], "spread": [0.0, 0.0, 0.0]}, "log10_rate_per_site_per_second_if_it_were_the_only_reaction": {"r²SCAN+rVV10": [4.3, 4.3, 4.3], "rev-vdW-DF2": [4.3, 4.3, 4.3], "optB88-vdW": [4.3, 4.3, 4.2], "spread": [0.0, 0.0, 0.1]}}]}}, "on_the_layer_with_one_molecule_missing": {"the_layer_alone": {"room_above_the_roomiest_site_Å": 4.4, "work_function_eV": 3.23, "dipole_e_Å": 1.4}, "binding": {"value": {"quantity": "adsorption energy of the whole precursor, which is negative where it binds", "eV": {"r²SCAN+rVV10": -3.14, "optB88-vdW": -2.92, "rev-vdW-DF2": -2.89}, "agreement": "The slab's 3 methods with dispersion agree on the sign, and span 0.25 eV, or 8% of r²SCAN+rVV10's value."}, "held_by": "bonding of its Al to the face's Mo and bonding of its Cl to the face's Mo", "shortest_distances_Å": {"its Al to the face's Mo": 2.64, "its Cl to the face's Mo": 2.59}, "height_of_its_Al_above_the_undisturbed_layer's_highest_heavy_atom_Å": -2.4, "bader_charge_of_the_bound_molecule_e": -0.76}, "reactions": [{"sort": "a reaction in which its Al–Cl bond parts", "equation": "AlCl₃ → AlCl* + Cl* + Cl*", "outcome": "No barrier to the change of bonds was calculated, since in the learned potential this path's top lay over 0.4 eV under the gas, and the precursor didn't stay whole at its start.", "values": [{"quantity": "reaction energy with all the products on the surface, from the layer and the gas apart", "eV": {"r²SCAN+rVV10": -3.63, "optB88-vdW": -3.3, "rev-vdW-DF2": -3.36}, "agreement": "The slab's 3 methods with dispersion agree on the sign, and span 0.33 eV, or 9% of r²SCAN+rVV10's value."}], "states": [{"state": "the products on the surface", "energy_eV": -3.63, "lengths_Å": {"Al131–Cl132": 3.9, "Al131–Mo70": 2.82, "Cl132–Mo72": 2.59, "Al131–Cl133": 2.94}, "height_of_its_Al_above_the_undisturbed_layer's_highest_heavy_atom_Å": -2.7, "bonded_neighbours_Å": {"Mo70": "Cl133 2.55, 10 Mo at 2.65 to 3.20, Al131 2.82", "Mo72": "Cl132 2.59, 10 Mo at 2.68 to 3.16", "Al131": "Cl134 2.13, Mo73 2.52, Mo74 2.70, Mo70 2.82", "Cl132": "Mo68 2.46, Mo72 2.59, Mo69 2.63"}, "bader_charges_e": {"Mo70": 0.08, "Mo72": 0.11, "Al131": 1.22, "Cl132": -0.66}, "work_function_eV": 3.51, "dipole_e_Å": 1.14}], "positions_Å": {"the products on the surface": "Mo67 6.11 6.53 12.61; Mo68 4.27 11.38 12.60; Mo69 3.76 8.64 12.75; Mo70 3.39 5.89 12.65; Mo72 1.52 10.75 12.66; Mo73 1.08 8.10 12.55; Mo74 0.75 5.37 12.59; Al131 1.67 6.85 14.66; Cl132 3.21 10.42 14.61; Cl133 4.60 6.96 14.63; Cl134 1.69 6.67 16.78"}}, {"sort": "the reaction of a pose as DFT relaxed it", "equation": "AlCl₃ → its products* (Al–Cl parted)", "outcome": "A pose that the learned potential had reached from the gas, with springs keeping the precursor whole, reacted as DFT relaxed it. No barrier before that pose was searched for.", "values": [{"quantity": "reaction energy with all the products on the surface, from the layer and the gas apart", "eV": {"r²SCAN+rVV10": -3.64, "optB88-vdW": -3.38, "rev-vdW-DF2": -3.38}, "agreement": "The slab's 3 methods with dispersion agree on the sign, and span 0.26 eV, or 7% of r²SCAN+rVV10's value."}], "states": [{"state": "the products on the surface", "energy_eV": -3.64, "height_of_its_Al_above_the_undisturbed_layer's_highest_heavy_atom_Å": -2.6, "bonded_neighbours_Å": {"Al131": "Cl134 2.15, Cl132 2.29, Mo73 2.55, Mo70 2.87, Mo74 2.88, Mo69 3.30"}, "bader_charges_e": {"Al131": 1.48}, "work_function_eV": 3.62, "dipole_e_Å": 1.05}]}], "not_searched": ["No further reaction was searched, since in the learned potential the precursor reacts freely with the face itself."], "rates": {"celsius": [150, 250, 350], "gas_pressure_Pa": 10, "log10_collisions_with_a_site_per_second": [4.3, 4.3, 4.3], "the_whole_molecule": {"vibrations": "estimated", "entropy_of_adsorption_J_per_mol_K_at_250_C_and_1_bar": -169, "desorption": {"log10_prefactor_per_second_at_250_C": 16.9, "arrhenius_activation_energy_eV_at_250_C": {"r²SCAN+rVV10": 3.03, "rev-vdW-DF2": 2.79, "optB88-vdW": 2.82}, "log10_rate_constant_per_second": {"r²SCAN+rVV10": [-19.2, -12.3, -7.6], "rev-vdW-DF2": [-16.3, -9.9, -5.7], "optB88-vdW": [-16.7, -10.2, -5.9], "spread": [2.9, 2.4, 1.9]}}, "log10_share_of_sites_taken_if_it_did_not_react": {"r²SCAN+rVV10": [0.0, 0.0, 0.0], "rev-vdW-DF2": [0.0, 0.0, 0.0], "optB88-vdW": [0.0, 0.0, 0.0], "spread": [0.0, 0.0, 0.0]}}, "reactions": [{"equation": "AlCl₃ → AlCl* + Cl* + Cl*", "note": "No barrier was found on the path to its product, so its rate is an upper limit.", "vibrations": "from the clean face and estimated", "log10_chance_that_a_colliding_molecule_reacts_before_it_leaves": {"r²SCAN+rVV10": [0.0, 0.0, 0.0], "rev-vdW-DF2": [0.0, 0.0, 0.0], "optB88-vdW": [0.0, 0.0, 0.0], "spread": [0.0, 0.0, 0.0]}, "log10_rate_per_site_per_second_if_it_were_the_only_reaction": {"r²SCAN+rVV10": [4.3, 4.3, 4.3], "rev-vdW-DF2": [4.3, 4.3, 4.3], "optB88-vdW": [4.3, 4.3, 4.3], "spread": [0.0, 0.0, 0.0]}}, {"equation": "AlCl₃ → its products* (Al–Cl parted)", "note": "No barrier was found on the path to its product, so its rate is an upper limit.", "vibrations": "estimated", "log10_chance_that_a_colliding_molecule_reacts_before_it_leaves": {"r²SCAN+rVV10": [0.0, 0.0, 0.0], "rev-vdW-DF2": [0.0, 0.0, 0.0], "optB88-vdW": [0.0, 0.0, 0.0], "spread": [0.0, 0.0, 0.0]}, "log10_rate_per_site_per_second_if_it_were_the_only_reaction": {"r²SCAN+rVV10": [4.3, 4.3, 4.3], "rev-vdW-DF2": [4.3, 4.3, 4.3], "optB88-vdW": [4.3, 4.3, 4.3], "spread": [0.0, 0.0, 0.0]}}]}}, "run_times": ["annealing of the layer with the learned potential PET-MAD and D3(BJ), 2 runs (130 to 151 atoms): 316 to 1,218 s each on 16 vCPUs (AMD EPYC, Intel Xeon).", "search for the precursor's poses on the layer with the learned potential PET-MAD and D3(BJ), 2 runs (134 to 155 atoms): 707 to 821 s each on 16 vCPUs (AMD EPYC).", "search for the precursor's reaction in the layer with the learned potential PET-MAD and D3(BJ), 4 runs (134 to 155 atoms): 1,739 to 2,829 s each on 16 vCPUs (AMD EPYC).", "r²SCAN+rVV10 relaxation of a molecule in the DFT code, with the learned potential PET-MAD choosing the steps (4 atoms): 19 s on 8 vCPUs (Intel Xeon).", "r²SCAN+rVV10 single point of a molecule in the DFT code, with a search for lower electronic states (4 atoms): 110 s on 8 vCPUs (Intel Xeon).", "r²SCAN+rVV10 relaxation, with the learned potential PET-MAD choosing the steps, 15 runs (130 to 155 atoms): 84 to 1,534 s each on 16 vCPUs (AMD EPYC, Intel Xeon).", "anneals by molecular dynamics, and relaxations with a learned potential, and not DFT, 5 runs (134 to 155 atoms): 144 to 183 s each on one shared H100.", "r²SCAN+rVV10 single point, with a search for lower electronic states, 11 runs (130 to 155 atoms): 863 to 3,897 s each on 16 vCPUs (AMD EPYC, Intel Xeon).", "r²SCAN+rVV10 search for a saddle in the DFT code, with the learned potential PET-MAD choosing the steps, 3 runs (155 atoms): 389 to 1,450 s each on 16 vCPUs (AMD EPYC, Intel Xeon).", "r²SCAN+rVV10 held relaxation, with the learned potential PET-MAD choosing the steps (155 atoms): 388 s on 16 vCPUs (AMD EPYC).", "rev-vdW-DF2 single point, with a search for lower electronic states, 11 runs (130 to 155 atoms): 452 to 2,227 s each on 16 vCPUs (AMD EPYC, Intel Xeon).", "optB88-vdW single point, with a search for lower electronic states, 11 runs (130 to 155 atoms): 517 to 1,700 s each on 16 vCPUs (AMD EPYC, Intel Xeon).", "rev-vdW-DF2 single point of a molecule in the DFT code, with a search for lower electronic states (4 atoms): 32 s on 8 vCPUs (Intel Xeon).", "optB88-vdW single point of a molecule in the DFT code, with a search for lower electronic states (4 atoms): 34 s on 8 vCPUs (Intel Xeon)."]}